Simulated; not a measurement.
{"series": "Guests making the same hops into vacancies of amorphous Ni₅₅W₄₅, in which only the guest changes", "guest": "Bi", "host": "amorphous Ni₅₅W₄₅", "what": "One Bi atom on a site of Ni or W, hopping into a vacancy of that site's element beside it. A real glass needn't diffuse by vacancies, which can close up, above all when it's warm.", "method": "Plane-wave PAW DFT in our DFT code, in neutral cells at the host's own lattice, with a Gaussian smearing of 0.1 eV and no vibrational terms. r²SCAN relaxed the atoms to about 0.025 eV/Å, and ran climbing-image elastic bands to 0.06, at the one k-point (¼, ¼, ¼) and without the program's default test that a top has only one unstable direction. Its energies are single points with a search for lower electronic states, on a shifted 2×2×2 mesh, with a smooth cutoff centred on 510 eV, and are extrapolated to no smearing. PBEsol and RPBE have the same structures, scaled to the host's volume in that functional, with no relaxation or search of their own, so a very low barrier can come out negative. They start from r²SCAN's state, or for a foreign guest from V to Ni afresh, with a moment on it.", "search": "The learned potential PET-MAD-S 1.6 tried 24 random vacancies, each with up to three of its nearest like atoms. 18 stayed open at both ends of a hop with a barrier, and each took its easiest such hop. r²SCAN ran 12 of them for the host's own atom, and these are among those that it confirmed. So they aren't a fair sample of all its sites, and probably favour that atom over a guest. A guest starts from that atom's band. The potential also relaxed three bowed paths for it, and r²SCAN ran the lowest that went another way, if that was about as low. Other neighbours' hops, and the vacancy's way back round the guest, weren't tried.", "definitions": "The substitution energy is that of exchanging a host atom for the guest, with both elements as reservoirs. It and the binding count from any lower state to which the host relaxed once its atom was put back (host_settled_by_eV). A vacancy's formation energy is against its own element too. The binding is positive where the guest makes the vacancy cheaper to form. The barrier is the path's top over its start. The activation over the host's own atom is the guest's barrier, less that atom's on the same hop and less the binding. An element's reference is its crystal, relaxed in each functional: rhombohedral Bi; face-centred cubic Ni (μB an atom: 0.7 in r²SCAN, 0.6 in PBEsol, 0.7 in RPBE); body-centred cubic W. A rate is (kT/h) exp(−barrier/kT), with that prefactor assumed, for a guest that is already at the start. It ignores the hop back, and so is no rate of diffusion. Neighbours lie within 0.45 Å of the sum of the two covalent radii. Charges and volumes are Bader's, and are null where the program warned of unstable basins at or beside the guest, and for Be, whose charges proved erratic. Moments are Hirshfeld's, and in a host that is otherwise no magnet a small one on the cell alone may be an artefact. atoms_near lists those within 3.6 Å of the guest, by their x, y and z from it in Å. band is at the one k-point, and gives each image's distance of the guest from its start in Å, and its energy in eV. Of the other bands, an unfinished one was usually stopped as too high, so its top is no saddle, and one to no well ends under 0.05 eV below its top. band's_warnings are the program's own codes. estimated_change_at_a_relaxed_volume_eV comes from the pressures and the bulk modulus, and isn't included in any value.", "lab_check": "This missed its check. In 14 cases in glasses of metals alone, changes between guests in the main method's mean activation over the host's own atom were set against those in measured activation energies of diffusion (Hahn et al., 1987; Dörner and Mehrer, 1991; Sharma et al., 1994; Faupel et al., 2003). They were off by a mean of 0.28 eV, or 99% of their measured size, and 3 of the 6 over 0.3 eV had the right sign. No barrier, binding, substitution energy or vacancy's energy was checked by itself.", "known_errors": "Sites differ, and one guest's barriers in one host scatter by a median 60% of their mean. A missed path leaves a barrier too high. Twice as many bowed paths from another seed moved 48 barriers by a mean of 0.000 eV (0.0% of their mean size). Going from the one k-point to the mesh moved 1309 barriers of voids and vacancies by a mean of 0.05 eV (5% of their mean size), and a 3×3×3 mesh then moved 16 voids' barriers by a mean of 0.02 eV (1% of their mean size). VASP's r²SCAN, on the same structures, differed from 23 barriers by a mean of 0.005 eV (0.5% of their mean size). The test of a top's order left 13 voids' barriers unchanged, 12 of them in metallic glasses. Three more, in trial cells of nitrides, gave no comparison, as the repeat found a lower start. No larger cell was tried.", "the_host": {"cells": "3 periodic cells with no surface, chosen from four or five for a low energy and no strong Bragg peak, though so small a cell can be partly ordered or demixed. Learned potentials quenched them from the melt (NEP89, under 1 GPa, at about 2 and 30 K/ps; PET-MAD-S 1.6 at about 60 K/ps). The learned PET-MAD-S 1.6 annealed each briefly and kept whichever of 520 or more local disturbances, swaps of unlike atoms among them, lowered it, and r²SCAN relaxed it to about zero stress. Such a glass can still settle further, and a deposited film can be more porous, less pure or crystalline.", "atoms_in_a_cell": {"Ni": 55, "W": 45}, "in_r²SCAN_without_spin": {"density_g_cm3": 14.75, "one_cell's_rough_bulk_modulus_GPa": 280, "states_at_the_Fermi_level_per_eV_and_atom": 0.85, "mean_Bader_charges_e": {"Ni": -0.38, "W": 0.46}}}, "over_the_hops": {"on_Ni_sites": {"substitution_energy_eV": {"count": 3, "mean": {"r²SCAN": 2.65, "PBEsol": 2.52, "RPBE": 2.59}, "r²SCAN's_range": [2.06, 3.05], "r²SCAN's_standard_error": 0.3, "methods'_agreement_beyond_0.05_eV": {"on_each_member's_sign": {"agree": 3, "disagree": 0}, "on_each_pair's_order": {"agree": 3, "disagree": 0}}}, "binding_to_the_vacancy_eV": {"count": 1, "mean": {"r²SCAN": -0.17, "PBEsol": -0.19, "RPBE": -0.2}, "methods'_agreement_beyond_0.05_eV": {"on_each_member's_sign": {"agree": 1, "disagree": 0}}}, "barrier_eV": null, "activation_over_the_host's_own_atom_eV": null}, "on_W_sites": {"substitution_energy_eV": {"count": 1, "mean": {"r²SCAN": 2.11, "PBEsol": 1.85, "RPBE": 2.03}, "methods'_agreement_beyond_0.05_eV": {"on_each_member's_sign": {"agree": 1, "disagree": 0}}}, "binding_to_the_vacancy_eV": {"count": 1, "mean": {"r²SCAN": 1.17, "PBEsol": 1.05, "RPBE": 1.04}, "methods'_agreement_beyond_0.05_eV": {"on_each_member's_sign": {"agree": 1, "disagree": 0}}}, "barrier_eV": null, "activation_over_the_host's_own_atom_eV": null}}, "hops": [{"hop": 1, "cell": 2, "between_sites_of": "Ni", "no_barrier": "From both sites the guest relaxed to within 1 Å of one place, so it makes no hop between them.", "no_binding": "The guest's places with and without the vacancy are 1.8 Å apart, so the difference between two sites would count as binding.", "doubts": ["At the start, the guest lies over 1 Å from its place in the hop of the host's own atom."], "substitution_energy_eV": {"r²SCAN": 2.82, "PBEsol": 2.72, "RPBE": 2.8}, "barrier_of_the_host's_own_atom_eV": {"r²SCAN": 0.3, "PBEsol": 0.24, "RPBE": 0.23}, "vacancy's_formation_energy_with_no_guest_eV": {"r²SCAN": 2.0, "PBEsol": 2.16, "RPBE": 1.98}, "in_r²SCAN": {"with_no_vacancy": {"distance_from_the_site_Å": 0.2, "neighbours": {"Ni": {"count": 5, "shortest_Å": 2.52, "mean_Å": 2.6}, "W": {"count": 7, "shortest_Å": 2.74, "mean_Å": 2.92}}, "charge_e": -0.14, "volume_Å³": 18.3, "moment_μB": 0.0}, "at_the_start": {"neighbours": {"Ni": {"count": 6, "shortest_Å": 2.48, "mean_Å": 2.8}, "W": {"count": 8, "shortest_Å": 2.85, "mean_Å": 3.08}}, "charge_e": 0.12, "volume_Å³": 19.6, "moment_μB": 0.0, "atoms_near": "Ni -2.07 0.02 -1.36; Ni 1.38 -1.76 -1.39; Ni 0.62 2.09 1.51; W 2.59 1.19 -0.03; Ni -1.67 -1.85 1.48; W -1.03 -2.40 -1.33; W -1.66 2.43 0.23; W 2.56 -1.22 0.91; W 0.26 -0.62 2.93; Ni -1.43 1.06 2.44; Ni 1.60 0.18 -2.68; W 0.60 -3.04 1.06; W 0.86 2.97 -1.14; W -3.19 0.27 0.84"}}}, {"hop": 2, "cell": 2, "between_sites_of": "W", "no_barrier": "From both sites the guest relaxed to within 1 Å of one place, so it makes no hop between them.", "substitution_energy_eV": {"r²SCAN": 2.11, "PBEsol": 1.85, "RPBE": 2.03}, "binding_to_the_vacancy_eV": {"r²SCAN": 1.17, "PBEsol": 1.05, "RPBE": 1.04}, "barrier_of_the_host's_own_atom_eV": {"r²SCAN": 0.96, "PBEsol": 0.93, "RPBE": 0.91}, "vacancy's_formation_energy_with_no_guest_eV": {"r²SCAN": 1.84, "PBEsol": 1.93, "RPBE": 1.64}, "in_r²SCAN": {"with_no_vacancy": {"distance_from_the_site_Å": 0.2, "neighbours": {"Ni": {"count": 4, "shortest_Å": 2.57, "mean_Å": 2.77}, "W": {"count": 9, "shortest_Å": 2.78, "mean_Å": 3.01}}, "charge_e": -0.01, "volume_Å³": 19.4, "moment_μB": 0.0}, "at_the_start": {"neighbours": {"Ni": {"count": 4, "shortest_Å": 2.64, "mean_Å": 2.71}, "W": {"count": 6, "shortest_Å": 2.88, "mean_Å": 3.02}}, "charge_e": 0.05, "volume_Å³": 21.6, "moment_μB": 0.0, "atoms_near": "Ni -1.22 -2.34 -0.10; Ni 1.05 1.24 -2.09; Ni 1.07 2.47 0.25; Ni -1.31 0.56 -2.48; W -2.04 -0.51 1.97; W 2.85 0.61 0.26; W -2.86 -0.40 -0.57; W 0.46 0.83 2.79; W 0.62 -2.17 -1.99; Ni 2.02 -1.58 1.96; W -0.17 -2.32 2.51; Ni 2.79 -0.70 -1.91"}}}, {"hop": 3, "cell": 3, "between_sites_of": "Ni", "no_barrier": "From both sites the guest relaxed to within 1 Å of one place, so it makes no hop between them.", "substitution_energy_eV": {"r²SCAN": 2.06, "PBEsol": 1.9, "RPBE": 2.02}, "binding_to_the_vacancy_eV": {"r²SCAN": -0.17, "PBEsol": -0.19, "RPBE": -0.2}, "barrier_of_the_host's_own_atom_eV": {"r²SCAN": 1.86, "PBEsol": 1.93, "RPBE": 1.76}, "vacancy's_formation_energy_with_no_guest_eV": {"r²SCAN": 0.44, "PBEsol": 0.55, "RPBE": 0.38}, "host_settled_by_eV": {"r²SCAN": 0.02}, "in_r²SCAN": {"with_no_vacancy": {"distance_from_the_site_Å": 0.2, "neighbours": {"Ni": {"count": 7, "shortest_Å": 2.49, "mean_Å": 2.65}, "W": {"count": 7, "shortest_Å": 2.79, "mean_Å": 3.06}}, "charge_e": 0.08, "volume_Å³": 18.1, "moment_μB": 0.0}, "at_the_start": {"neighbours": {"Ni": {"count": 5, "shortest_Å": 2.56, "mean_Å": 2.7}, "W": {"count": 7, "shortest_Å": 2.71, "mean_Å": 2.9}}, "charge_e": -0.12, "volume_Å³": 19.1, "moment_μB": 0.0, "atoms_near": "Ni 1.15 -1.60 -1.64; Ni -1.98 0.79 -1.45; Ni 2.39 0.43 -1.00; Ni 0.26 0.67 -2.59; W 1.75 1.29 1.62; W -2.38 -1.47 0.24; W 0.67 -2.70 0.67; W -2.40 0.88 1.39; W -0.40 -1.21 2.63; W 0.77 2.58 -1.17; Ni -0.53 2.88 0.88; W -1.33 -1.82 -2.22; Ni -0.49 1.37 2.83"}}}, {"hop": 4, "cell": 3, "between_sites_of": "Ni", "no_barrier": "From both sites the guest relaxed to within 1 Å of one place, so it makes no hop between them.", "no_binding": "The guest's places with and without the vacancy are 2.0 Å apart, so the difference between two sites would count as binding.", "doubts": ["At the start, the guest lies over 1 Å from its place in the hop of the host's own atom."], "substitution_energy_eV": {"r²SCAN": 3.05, "PBEsol": 2.95, "RPBE": 2.93}, "barrier_of_the_host's_own_atom_eV": {"r²SCAN": 0.22, "PBEsol": 0.19, "RPBE": 0.18}, "vacancy's_formation_energy_with_no_guest_eV": {"r²SCAN": 1.72, "PBEsol": 1.87, "RPBE": 1.65}, "host_settled_by_eV": {"r²SCAN": 0.02}, "in_r²SCAN": {"with_no_vacancy": {"distance_from_the_site_Å": 0.3, "neighbours": {"Ni": {"count": 7, "shortest_Å": 2.43, "mean_Å": 2.66}, "W": {"count": 5, "shortest_Å": 2.73, "mean_Å": 2.82}}, "charge_e": -0.09, "volume_Å³": 18.1, "moment_μB": 0.0}, "at_the_start": {"neighbours": {"Ni": {"count": 4, "shortest_Å": 2.41, "mean_Å": 2.58}, "W": {"count": 7, "shortest_Å": 2.76, "mean_Å": 2.91}}, "charge_e": -0.14, "volume_Å³": 19.1, "moment_μB": 0.0, "atoms_near": "Ni -1.20 2.06 0.36; Ni 0.22 -2.31 0.97; Ni -0.42 -2.06 -1.43; W -1.21 -0.20 2.47; W 2.34 -1.45 -0.47; W -1.81 0.18 -2.17; W 1.06 -0.30 -2.61; W 1.50 2.35 -0.62; Ni 1.69 -0.92 2.12; W 0.95 1.69 2.20; Ni 3.04 0.77 1.15; W -2.10 -2.56 0.70; Ni -3.34 1.08 -0.20"}}}], "run_times": ["r²SCAN relaxations and elastic bands in our DFT code, for a hop into a vacancy, 4 runs (99 atoms): 25 to 39 s each on one H200.", "searches for lower electronic states, and single points in r²SCAN, PBEsol and RPBE, in our DFT code, 6 runs (99 to 100 atoms): 46 to 142 s each on one H200.", "a search for paths on the learned potential PET-MAD-S 1.6, 4 runs (99 atoms): 54 to 114 s each on 4 vCPUs (AMD EPYC).", "r²SCAN relaxations and elastic bands in our DFT code, for a hop into a vacancy, 4 runs (99 atoms): 16 to 29 s each on one H100.", "searches for lower electronic states, and single points in r²SCAN, PBEsol and RPBE, in our DFT code, 11 runs (99 to 100 atoms): 39 to 74 s each on one H100.", "r²SCAN relaxations in our DFT code, of a guest on the host's site, 4 runs (100 atoms): 180 to 276 s each on 8 vCPUs (AMD EPYC 9755).", "r²SCAN relaxation of an element's crystal in our DFT code, 3 runs (1 to 2 atoms): 7 to 18 s each on 8 vCPUs (AMD EPYC).", "PBEsol relaxation of an element's crystal in our DFT code, 3 runs (1 to 2 atoms): 7 to 12 s each on 8 vCPUs (AMD EPYC).", "RPBE relaxation of an element's crystal in our DFT code, 3 runs (1 to 2 atoms): 8 to 13 s each on 8 vCPUs (AMD EPYC)."]}